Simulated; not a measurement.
{"series": "Ions by the loss of OMe from ZrClₙ(OMe), in the gas", "what_changes": "the number of Cl ligands, n", "about": "These values are gathered from the members' own records, and the series may have further members that aren't given here. A pair of members is compared in the methods that have both. The methods disagree on it if two put it in opposite orders, each by more than any stated margin, and it's otherwise too close to tell if one is within that margin. Signs are counted likewise. A percentage is null where the mean size is within the margin. Agreement between methods doesn't show that they're right.", "quantities": [{"quantity": "the threshold at 0 K of dissociative attachment, with the electron on what is lost, in eV", "methods_and_checks": ["A threshold is the least energy that an electron has to bring for the parts at rest, with no barrier or resonance calculated, and a negative one means that the step gives out energy. Single points in PySCF, in a triple-zeta basis with diffuse functions (quadruple zeta for CCSD(T)), on ωB97X-D3(BJ) structures, with a shared spin–orbit shift and, unless the value is vertical, zero-point energy. A member may never have been made. Each ion has the lowest form that any start reached. Other isomers weren't searched for, and may lie lower. Thresholds of attachment aren't checked against measurements."], "members": [{"member": "e⁻ + Zr(OMe) → Zr + OCH3⁻", "note": "In the reference determinant of B2GP-PLYP-D3(BJ), Zr(OMe) is a mixture of spins (⟨S²⟩ is 0.95, against 0.75 for a pure doublet), which makes B2GP-PLYP-D3(BJ) less sure. One determinant may give only part of the spin–orbit lowering of the free Zr, so thresholds that produce it may be too high.", "ωB97M-V": 3.27, "PBE0-D3(BJ)": 3.33, "r²SCAN-D4": 3.31, "B2GP-PLYP-D3(BJ)": 3.33, "CCSD(T)": 3.4}, {"member": "e⁻ + ZrCl(OMe) → ZrCl + OCH3⁻", "note": "The singlet of ZrCl(OMe) lies too close to its triplet to be sure of its spin. The doublet of ZrCl lies too close to its quartet to be sure of its spin.", "ωB97M-V": 3.71, "PBE0-D3(BJ)": 3.64, "r²SCAN-D4": 3.6, "B2GP-PLYP-D3(BJ)": 3.89, "CCSD(T)": 3.91}, {"member": "e⁻ + ZrCl2(OMe) → ZrCl2 + OCH3⁻", "ωB97M-V": 3.77, "PBE0-D3(BJ)": 3.7, "r²SCAN-D4": 3.7, "B2GP-PLYP-D3(BJ)": 3.86, "CCSD(T)": 3.87}, {"member": "e⁻ + ZrCl3(OMe) → ZrCl3 + OCH3⁻", "ωB97M-V": 3.48, "PBE0-D3(BJ)": 3.45, "r²SCAN-D4": 3.44, "B2GP-PLYP-D3(BJ)": 3.61, "CCSD(T)": 3.58}], "agreement": {"margin": 0.05, "all methods": {"on_each_member's_sign": {"agree": 4, "disagree": 0}, "on_each_pair's_order": {"agree": 5, "disagree": 0, "too_close_to_tell": 1}}, "PBE0-D3(BJ) against ωB97M-V": {"on_each_member's_sign": {"agree": 4, "disagree": 0}, "on_each_pair's_order": {"agree": 6, "disagree": 0}, "mean_difference": -0.0275, "mean_absolute_difference_as_percent_of_the_mean_size": 1.6, "mean_absolute_difference_in_changes_between_members_as_percent_of_their_mean_size": 24.9}, "r²SCAN-D4 against ωB97M-V": {"on_each_member's_sign": {"agree": 4, "disagree": 0}, "on_each_pair's_order": {"agree": 6, "disagree": 0}, "mean_difference": -0.045, "mean_absolute_difference_as_percent_of_the_mean_size": 1.8, "mean_absolute_difference_in_changes_between_members_as_percent_of_their_mean_size": 27.7}, "B2GP-PLYP-D3(BJ) against ωB97M-V": {"on_each_member's_sign": {"agree": 4, "disagree": 0}, "on_each_pair's_order": {"agree": 5, "disagree": 0, "too_close_to_tell": 1}, "mean_difference": 0.115, "mean_absolute_difference_as_percent_of_the_mean_size": 3.2, "mean_absolute_difference_in_changes_between_members_as_percent_of_their_mean_size": 23.1}, "CCSD(T) against ωB97M-V": {"on_each_member's_sign": {"agree": 4, "disagree": 0}, "on_each_pair's_order": {"agree": 5, "disagree": 0, "too_close_to_tell": 1}, "mean_difference": 0.133, "mean_absolute_difference_as_percent_of_the_mean_size": 3.7, "mean_absolute_difference_in_changes_between_members_as_percent_of_their_mean_size": 19.1}}}, {"quantity": "the threshold at 0 K of dissociative ionisation, in eV", "methods_and_checks": ["A threshold is the least energy that an electron has to bring for the parts at rest, with no barrier or resonance calculated, and a negative one means that the step gives out energy. Single points in PySCF, in a triple-zeta basis with diffuse functions (quadruple zeta for CCSD(T)), on ωB97X-D3(BJ) structures, with a shared spin–orbit shift and, unless the value is vertical, zero-point energy. A member may never have been made. Each ion has the lowest form that any start reached. Other isomers weren't searched for, and may lie lower. The check that follows covers only the members that are marked as within it. On 16 measured thresholds of dissociative ionisation (of halomethanes, three hydrides and three carbonyls), ωB97M-V is off by a mean of 0.25 eV (2.1%), which passes the limit of 3% that was set beforehand, as do its trends."], "members": [{"member": "e⁻ + Zr(OMe) → Zr⁺ + OCH3 + 2 e⁻", "note": "In the reference determinant of B2GP-PLYP-D3(BJ), Zr(OMe) is a mixture of spins (⟨S²⟩ is 0.95, against 0.75 for a pure doublet), which makes B2GP-PLYP-D3(BJ) less sure. One determinant may give only part of the spin–orbit lowering of the free Zr⁺, so thresholds that produce it may be too high.", "ωB97M-V": 11.29, "PBE0-D3(BJ)": 11.03, "r²SCAN-D4": 11.05, "B2GP-PLYP-D3(BJ)": 11.35, "CCSD(T)": 11.57}, {"member": "e⁻ + ZrCl(OMe) → ZrCl⁺ + OCH3 + 2 e⁻", "note": "The singlet of ZrCl(OMe) lies too close to its triplet to be sure of its spin.", "ωB97M-V": 11.7, "PBE0-D3(BJ)": 11.64, "r²SCAN-D4": 11.66, "B2GP-PLYP-D3(BJ)": 11.85, "CCSD(T)": 11.93}, {"member": "e⁻ + ZrCl2(OMe) → ZrCl2⁺ + OCH3 + 2 e⁻", "ωB97M-V": 12.43, "PBE0-D3(BJ)": 12.3, "r²SCAN-D4": 12.29, "B2GP-PLYP-D3(BJ)": 12.59, "CCSD(T)": 12.67}, {"member": "e⁻ + ZrCl3(OMe) → ZrCl3⁺ + OCH3 + 2 e⁻", "ωB97M-V": 12.83, "PBE0-D3(BJ)": 12.63, "r²SCAN-D4": 12.6, "B2GP-PLYP-D3(BJ)": 12.94, "CCSD(T)": 13.0}], "agreement": {"margin": 0.05, "all methods": {"on_each_member's_sign": {"agree": 4, "disagree": 0}, "on_each_pair's_order": {"agree": 6, "disagree": 0}}, "PBE0-D3(BJ) against ωB97M-V": {"on_each_member's_sign": {"agree": 4, "disagree": 0}, "on_each_pair's_order": {"agree": 6, "disagree": 0}, "mean_difference": -0.162, "mean_absolute_difference_as_percent_of_the_mean_size": 1.3, "mean_absolute_difference_in_changes_between_members_as_percent_of_their_mean_size": 12.5}, "r²SCAN-D4 against ωB97M-V": {"on_each_member's_sign": {"agree": 4, "disagree": 0}, "on_each_pair's_order": {"agree": 6, "disagree": 0}, "mean_difference": -0.162, "mean_absolute_difference_as_percent_of_the_mean_size": 1.3, "mean_absolute_difference_in_changes_between_members_as_percent_of_their_mean_size": 12.9}, "B2GP-PLYP-D3(BJ) against ωB97M-V": {"on_each_member's_sign": {"agree": 4, "disagree": 0}, "on_each_pair's_order": {"agree": 6, "disagree": 0}, "mean_difference": 0.12, "mean_absolute_difference_as_percent_of_the_mean_size": 1.0, "mean_absolute_difference_in_changes_between_members_as_percent_of_their_mean_size": 6.4}, "CCSD(T) against ωB97M-V": {"on_each_member's_sign": {"agree": 4, "disagree": 0}, "on_each_pair's_order": {"agree": 6, "disagree": 0}, "mean_difference": 0.23, "mean_absolute_difference_as_percent_of_the_mean_size": 1.9, "mean_absolute_difference_in_changes_between_members_as_percent_of_their_mean_size": 6.4}}}, {"quantity": "the threshold at 0 K of dissociative attachment, with the electron on what remains, in eV", "methods_and_checks": ["A threshold is the least energy that an electron has to bring for the parts at rest, with no barrier or resonance calculated, and a negative one means that the step gives out energy. Single points in PySCF, in a triple-zeta basis with diffuse functions (quadruple zeta for CCSD(T)), on ωB97X-D3(BJ) structures, with a shared spin–orbit shift and, unless the value is vertical, zero-point energy. A member may never have been made. Each ion has the lowest form that any start reached. Other isomers weren't searched for, and may lie lower. Thresholds of attachment aren't checked against measurements."], "members": [{"member": "e⁻ + Zr(OMe) → Zr⁻ + OCH3", "note": "In the reference determinant of B2GP-PLYP-D3(BJ), Zr(OMe) is a mixture of spins (⟨S²⟩ is 0.95, against 0.75 for a pure doublet), which makes B2GP-PLYP-D3(BJ) less sure. One determinant may give only part of the spin–orbit lowering of the free Zr⁻, so thresholds that produce it may be too high.", "ωB97M-V": 4.44, "PBE0-D3(BJ)": 4.1, "r²SCAN-D4": 4.02, "B2GP-PLYP-D3(BJ)": 4.64, "CCSD(T)": 4.63}, {"member": "e⁻ + ZrCl(OMe) → ZrCl⁻ + OCH3", "note": "The singlet of ZrCl(OMe) lies too close to its triplet to be sure of its spin. In the reference determinant of B2GP-PLYP-D3(BJ), ZrCl⁻ is a mixture of spins (⟨S²⟩ is 2.22, against 2.00 for a pure triplet), which makes B2GP-PLYP-D3(BJ) less sure.", "ωB97M-V": 4.05, "PBE0-D3(BJ)": 4.07, "r²SCAN-D4": 4.09, "B2GP-PLYP-D3(BJ)": 4.32, "CCSD(T)": 4.15}, {"member": "e⁻ + ZrCl2(OMe) → ZrCl2⁻ + OCH3", "ωB97M-V": 3.68, "PBE0-D3(BJ)": 3.81, "r²SCAN-D4": 3.76, "B2GP-PLYP-D3(BJ)": 3.89, "CCSD(T)": 3.82}, {"member": "e⁻ + ZrCl3(OMe) → ZrCl3⁻ + OCH3", "note": "The methods disagree on the spin of ZrCl3⁻: the triplet is lower in PBE0-D3(BJ), by up to 0.02 eV. The relaxed ZrCl3⁻ is taken as the singlet in every method. In the reference determinant of B2GP-PLYP-D3(BJ), ZrCl3⁻ is a mixture of spins (⟨S²⟩ is 0.62, against 0.00 for a pure singlet), which makes B2GP-PLYP-D3(BJ) less sure.", "ωB97M-V": 3.52, "PBE0-D3(BJ)": 3.53, "r²SCAN-D4": 3.54, "B2GP-PLYP-D3(BJ)": 3.81, "CCSD(T)": 3.67}], "agreement": {"margin": 0.05, "all methods": {"on_each_member's_sign": {"agree": 4, "disagree": 0}, "on_each_pair's_order": {"agree": 5, "disagree": 1}}, "PBE0-D3(BJ) against ωB97M-V": {"on_each_member's_sign": {"agree": 4, "disagree": 0}, "on_each_pair's_order": {"agree": 5, "disagree": 0, "too_close_to_tell": 1}, "mean_difference": -0.045, "mean_absolute_difference_as_percent_of_the_mean_size": 3.2, "mean_absolute_difference_in_changes_between_members_as_percent_of_their_mean_size": 45.4}, "r²SCAN-D4 against ωB97M-V": {"on_each_member's_sign": {"agree": 4, "disagree": 0}, "on_each_pair's_order": {"agree": 5, "disagree": 1}, "mean_difference": -0.07, "mean_absolute_difference_as_percent_of_the_mean_size": 3.6, "mean_absolute_difference_in_changes_between_members_as_percent_of_their_mean_size": 48.6}, "B2GP-PLYP-D3(BJ) against ωB97M-V": {"on_each_member's_sign": {"agree": 4, "disagree": 0}, "on_each_pair's_order": {"agree": 6, "disagree": 0}, "mean_difference": 0.242, "mean_absolute_difference_as_percent_of_the_mean_size": 6.2, "mean_absolute_difference_in_changes_between_members_as_percent_of_their_mean_size": 10.5}, "CCSD(T) against ωB97M-V": {"on_each_member's_sign": {"agree": 4, "disagree": 0}, "on_each_pair's_order": {"agree": 6, "disagree": 0}, "mean_difference": 0.145, "mean_absolute_difference_as_percent_of_the_mean_size": 3.7, "mean_absolute_difference_in_changes_between_members_as_percent_of_their_mean_size": 8.9}}}]}